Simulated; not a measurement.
{"formula": "MgPt6Zn8", "space_group": "R-3", "property": "relaxed structure and formation energy", "method": {"name": "r²SCAN", "program": "our DFT code", "known_error": "On alloys and other crystals with few anions or none in our tests, it missed measured formation enthalpies by 0.05 eV per atom and volumes by 1.5% on average. Its competing phases and elements may have used any of our builds. Put on one zero, their energies agreed within 0.13 meV per atom in nine of ten, but about one magnetic run in fifty ended in another state."}, "notes": ["A learned potential took the relaxation's first steps, and DFT finished it. No distortion of lower symmetry was looked for, except any that an order of spins or orbitals brings, so the crystal may be unstable against one.", "The values with spin–orbit coupling rest on a further run, with no atom moved. All the others leave it out. In our tests on six compounds, our DFT code and VASP differed by 0.01 eV per atom on average in the coupling's effect on the formation energy.", "The hull is built from a list of measured and predicted phases of these elements, in the same method. Most of those were relaxed by a learned potential and then loosely by DFT, which in a few left the potential's cell as it was.", "In our tests the cohesive energies of 22 transition metals missed by 0.4 eV per atom on average, and a compound carries its elements' errors in proportion.", "The states at the Fermi level are averaged over about 0.1 eV.", "A label such as Zn1 counts that element's sites, in the structure's order.", "The formation energy is relative to hcp Mg, fcc Pt and hcp Zn.", "Our list of phases has no other structure of this formula, so none was compared."], "values": {"formation_energy_eV_per_atom": -0.503, "energy_above_hull_meV_per_atom": 99, "cohesive_energy_eV_per_atom": 3.67, "band_gap_eV": 0.0, "states_at_fermi_level_per_eV_per_atom": 0.35, "unenhanced_sommerfeld_coefficient_mJ_per_K2_per_mol_of_atoms": 0.82, "density_g_per_cm3": 11.71, "volume_Å3_per_atom": 16.23, "magnetic_order": "none", "formation_energy_with_spin_orbit_eV_per_atom": -0.474, "band_gap_with_spin_orbit_eV": 0.0, "states_at_fermi_level_with_spin_orbit_per_eV_per_atom": 0.38, "dimensions_of_bonding": 3, "is_polar": false, "nearest_neighbours_Å": {"Pt–Zn": 2.5, "Mg–Pt": 2.63}, "neighbours": {"Mg": "6 Pt at 2.63 Å and 6 Zn at 3.03 Å", "Pt": "7 Zn at 2.50 to 2.68 Å, 1 Mg at 2.63 Å and 3 Pt (1 at 2.88 and 2 at 2.98 Å)", "Zn1": "6 Pt (3 at 2.57 and 3 at 2.58 Å) and 6 Zn (3 at 3.08 and 3 at 3.10 Å)", "Zn2": "5 Pt at 2.50 to 2.68 Å, 5 Zn at 2.84 to 3.10 Å and 1 Mg at 3.03 Å"}, "lowest_mixture_of_other_formulas": [{"formula": "Pt7Zn12", "space_group": "Pbam", "share_of_atoms": 0.76, "formation_energy_eV_per_atom": -0.542, "structure_is_from": "the Materials Project"}, {"formula": "MgPt2Zn", "space_group": "I4/mmm", "share_of_atoms": 0.187, "formation_energy_eV_per_atom": -0.78, "structure_is_from": "OQMD"}, {"formula": "Mg3Pt4Zn", "space_group": "I4/mmm", "share_of_atoms": 0.053, "formation_energy_eV_per_atom": -0.847, "structure_is_from": "Alexandria"}], "energy_above_that_mixture_meV_per_atom": 99}, "structure": {"cell": {"a": 7.395, "c": 15.427}, "sites": [["Mg", "3a", 0, 0, 0], ["Pt", "18f", 0.0003, 0.3392, 0.9477], ["Zn", "6c", 0, 0, 0.3339], ["Zn", "18f", 0.001, 0.3273, 0.1188]], "relaxed_in": "r²SCAN", "before_relaxation": {"source": "a calculated one from the Alexandria database", "space_group": "R-3", "cell": {"a": 7.469, "c": 15.649}, "sites": [["Mg", "3a", 0, 0, 0], ["Pt", "18f", 0.001, 0.3393, 0.9477], ["Zn", "6c", 0, 0, 0.3349], ["Zn", "18f", 0.0017, 0.3273, 0.119]]}}, "notes_on_the_results": {"notes": ["No lower state came from starting with parallel spins."]}, "run_times": {"relaxation_and_ground_state": ["The learned potential PET-MAD, first guess at the structure, which DFT may not use (15 atoms): 14 s on 4 vCPUs (AMD EPYC).", "Our DFT code, r²SCAN single point, 2 runs (15 atoms): 15 s (50 k-points, spin-polarised) and 25 s (162 k-points, light settings) on 4 vCPUs (Intel Xeon).", "Our DFT code, r²SCAN single point, 3 runs (15 atoms): from 12 s (162 k-points, spin-polarised, light settings) to 17 s (448 k-points) on 16 vCPUs (Intel Xeon), summing to 45 s.", "Our DFT code, r²SCAN relaxation (15 atoms, 162 k-points, 4 steps): 15 s on 16 vCPUs (Intel Xeon).", "Our DFT code, r²SCAN single point with band energies (15 atoms, 162 k-points, bands at 172 k-points): 31 s on 16 vCPUs (Intel Xeon).", "Our DFT code, r²SCAN single point with density of states (15 atoms, 80 k-points, 640-point k-mesh for the density of states): 15 s on 16 vCPUs (Intel Xeon).", "Our DFT code, r²SCAN+SOC single point with density of states (15 atoms, 80 k-points, 640-point k-mesh for the density of states): 55 s on 16 vCPUs (Intel Xeon).", "Together these used 47 vCPU-minutes."]}}